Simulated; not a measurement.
{"formula": "Ga2(SO4)(TeO3)(OH)2", "space_group": "P2_1/m", "property": "one free layer's structure and bands, and the energy to peel it off the crystal", "method": {"name": "r²SCAN+rVV10, with HSE06 for the gap that is marked so", "program": "dft", "known_error": "In our tests its exfoliation energies lay within the wide scatter of measurements for three crystals and 35% under the one measurement for a fourth, the gaps of 11 monolayers were on average a fifth narrower than tunnelling spectra give on a substrate (which itself narrows them), and the ionisation energies of three dichalcogenides were within 0.15 eV of the usual values on a substrate, so that with the narrow gaps their affinities came out 0.4 to 0.6 eV too large, while wide-gap BN's ionisation energy was 1.5 eV too small. Those tests were all without HSE06."}, "notes": ["The layers touch through hydrogen atoms and may be held by hydrogen bonds, which hold none of the crystals in our tests.", "X lies along the layer's a, and Y along its b.", "The layer's other figures leave out spin–orbit coupling.", "The shortest contact between the crystal's layers is Te–O.", "The layer was relaxed with about 14 Å of vacuum between its images, keeping its symmetry, and wasn't tested for distortions or unstable vibrations. Its cell is converged to about 0.3% by its stress, with any steps made between relaxations in fixed cells.", "The space group and the ground state are the bulk crystal's, as are the sizes of the errors in the later notes, though their warnings about the method hold for the layer too.", "The remaining notes are on the crystal's structure and ground state.", "The gap in r²SCAN+rVV10 is typically 20 to 30% too narrow, by our tests."], "caution": "Some of these results are doubtful; see the notes after them.", "values": {"exfoliation_energy_meV_per_Å2": 54.6, "exfoliation_energy_meV_per_atom": 89, "exfoliation_energy_without_relaxing_the_layer_meV_per_Å2": 73.0, "layer_band_gap_eV": 3.5, "layer_gap_is_direct": null, "layer_least_direct_gap_eV": 3.53, "layer_least_direct_gap_at": "X", "layer_band_gap_hse06_eV": 4.61, "layer_band_gap_with_spin_orbit_eV": 3.38, "layer_ionisation_energy_eV": 7.91, "layer_electron_affinity_eV": 4.4, "layer_magnetic_order": "none", "layer_thickness_between_outermost_nuclei_Å": 8.28, "layer_strain_when_freed_percent": {"least": -0.2, "greatest": 1.4}, "layer_spacing_in_the_crystal_Å": 6.92, "shortest_contact_between_layers_Å": 2.59}, "structure": {"free_layer": {"layer_group_in_its_standard_setting": "p2_1/m11", "cell": {"a": 5.074, "b": 9.701, "gamma": 90.0}, "columns": ["element", "x", "y", "height_Å"], "atoms": [["Ga", 0.7528, 0.0748, -0.418], ["Ga", 0.7528, 0.4252, -0.418], ["Ga", 0.2472, 0.5748, 0.418], ["Ga", 0.2472, 0.9252, 0.418], ["H", 0.1408, 0.0526, -1.847], ["H", 0.1408, 0.4474, -1.847], ["H", 0.8592, 0.5526, 1.847], ["H", 0.8592, 0.9474, 1.847], ["Te", 0.7989, 0.75, -1.328], ["Te", 0.2011, 0.25, 1.328], ["S", 0.4994, 0.25, -2.734], ["S", 0.5006, 0.75, 2.734], ["O", 0.5353, 0.25, -4.142], ["O", 0.227, 0.25, -2.248], ["O", 0.6362, 0.1239, -2.131], ["O", 0.6362, 0.3761, -2.131], ["O", 0.0613, 0.5149, -1.239], ["O", 0.0613, 0.9851, -1.239], ["O", 0.586, 0.6112, -0.542], ["O", 0.586, 0.8888, -0.542], ["O", 0.0786, 0.75, -0.046], ["O", 0.9214, 0.25, 0.046], ["O", 0.414, 0.1112, 0.542], ["O", 0.414, 0.3888, 0.542], ["O", 0.9387, 0.0149, 1.239], ["O", 0.9387, 0.4851, 1.239], ["O", 0.3638, 0.6239, 2.131], ["O", 0.3638, 0.8761, 2.131], ["O", 0.773, 0.75, 2.248], ["O", 0.4647, 0.75, 4.142]], "relaxed_in": "r²SCAN+rVV10"}, "bulk_crystal": {"cell": {"a": 5.004, "b": 9.725, "c": 6.938, "beta": 93.86}, "sites": [["Ga", "4f", 0.2422, 0.0771, 0.4438], ["H", "4f", 0.167, -0.0378, 0.7772], ["Te", "2e", 0.8122, 0.25, 0.6955], ["S", "2e", 0.4624, 0.25, 0.0992], ["O", "2e", 0.0722, 0.25, 0.495], ["O", "2e", 0.3887, 0.25, 0.8906], ["O", "2e", 0.7522, 0.25, 0.1382], ["O", "4f", 0.0679, 0.0178, 0.6808], ["O", "4f", 0.3422, 0.1244, 0.1849], ["O", "4f", 0.4031, 0.6103, 0.433]], "relaxed_in": "r²SCAN+rVV10", "starting_structure": "a measured one from the Crystallography Open Database"}}, "ground_state": {"method": "r²SCAN+rVV10", "program": "dft", "energy_above_hull_meV_per_atom": 0, "magnetic_order": "none"}, "notes_on_the_results": {"notes": ["The layer's gap comes out indirect, with its valence top at Y and its conduction bottom at X, but by under 0.1 eV, too little for the method to settle.", "In HSE06, by the DFT code, at the same positions and without spin–orbit coupling, the layer's gap is 4.61 eV, direct or nearly so. The crystal's gap in HSE06 is 6.04 eV.", "In the DFT code's r²SCAN+rVV10, the layer's gap is 3.38 eV with spin–orbit coupling and 3.50 eV without."]}, "run_times": {"this_property": ["r²SCAN+rVV10 single point, 10 runs (30 atoms): from 8 s (60 k-points) to 14 s (15 k-points, cell with vacuum) on 16 vCPUs (AMD EPYC), summing to 1.7 min.", "r²SCAN+rVV10 single point (30 atoms, 8 k-points, cell with vacuum): 26 s on 4 vCPUs (AMD EPYC).", "r²SCAN+rVV10 relaxation in a fixed cell, 5 runs (30 atoms): from 20 s (15 k-points, cell with vacuum, 7 steps) to 24 s (15 k-points, cell with vacuum, 9 steps) on 16 vCPUs (AMD EPYC), summing to 1.9 min.", "r²SCAN+rVV10 single point with band energies, 4 runs (30 atoms, 15 k-points, cell with vacuum): from 15 s (bands at 20 k-points) to 32 s (bands at 38 k-points) on 16 vCPUs (AMD EPYC), summing to 99 s.", "HSE06 single point with band energies (30 atoms, 6 k-points, bands at 2 k-points, cell with vacuum): 37 s on 32 vCPUs (AMD EPYC).", "HSE06 single point with band energies (30 atoms, 16 k-points, bands at 3 k-points): 23 s on 16 vCPUs (AMD EPYC).", "r²SCAN+rVV10+SOC single point with band energies, 2 runs (30 atoms, 8 k-points, cell with vacuum): 31 s (bands at 14 k-points) and 38 s (with a search for the band edges over many further k-points) on 16 vCPUs (AMD EPYC).", "Together these used 2.2 vCPU-hours."]}}